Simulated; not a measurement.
{"formula": "Sr4PtAg", "space_group": "C2/c", "property": "orbital make-up of the electronic states", "method": {"name": "r²SCAN, with Löwdin's projections of the states", "program": "our DFT code", "known_error": "In our tests on 61 crystals, our DFT code and VASP agreed within 0.05 eV on a centre and 1 point on a share nine times in ten, but another choice of orbitals often changes a share by 10 to 60% of itself, and typically moves a centre by 0.1 eV, or by 0.3 for an early metal's d and 0.7 for a metal's p."}, "notes": ["Our DFT code projects the states on free atoms' orbitals, made orthogonal by Löwdin's method, and our own script averages over energy, so counts and shares are approximate.", "A shell's centre is the mean energy of the middle 80% of its filled states, over all its element's atoms, and its marks are the means around their 10% and 90% points. Its count includes its share of the bonds, so a formally empty shell has one too.", "Energies are from the Fermi level, and states are counted down to −12 eV. A shell may have gaps between its marks, so its centre is a mean and needn't be a level. Weight in a distant band can pull a mark far out, and the centre too.", "Densities of states are of both spins, and are converged to about 5%, except beside narrow peaks and in dips. Those at the Fermi level are averaged over about 0.1 eV, so beside a steep edge they take in its tail.", "The rest of the states lies in shells that aren't named, such as most elements' outer s, or in no orbital, as between the atoms. Most metals' empty p shells aren't projected on, so their neighbours' counts and shares take in part of that weight.", "The empty d shell of Sr is projected on for the shares, and not for the counts.", "The d shell of Sr is wide enough to take in part of the neighbours' states, so its weight at the Fermi level can be too high.", "These states are calculated without spin–orbit coupling, which would split Pt 5d."], "values": {"filled_shells": {"Pt 5d": {"electrons_per_atom": 9.6, "centre_eV": -2.99, "lower_mark_eV": -3.2, "upper_mark_eV": -2.8}, "Ag 4d": {"electrons_per_atom": 9.9, "centre_eV": -4.97, "lower_mark_eV": -5.0, "upper_mark_eV": -4.9}}, "states_at_the_fermi_level_per_eV_per_atom": 0.61, "mean_states_per_eV_per_atom_in_ranges_from_the_fermi_level": {"−1.5 to 0 eV": 0.54, "−0.3 to 0 eV": 0.53, "0 to 0.3 eV": 0.74, "0 to 1.5 eV": 0.99}, "shares_at_the_fermi_level_percent": {"Sr 4d": 64, "Pt 5d": 2, "Ag 4d": 1, "the rest": 34}, "states_at_the_fermi_level_per_eV_per_atom_of_its_element": {"Sr 4d": 0.59, "Pt 5d": 0.061, "Ag 4d": 0.021}}, "structure": {"cell": {"a": 9.842, "b": 16.007, "c": 7.53, "beta": 127.76}, "sites": [["Sr", "8f", 0.1517, 0.2071, 0.148], ["Sr", "8f", 0.2489, 0.0379, 0.7429], ["Pt", "4e", 0, 0.0745, 0.25], ["Ag", "4e", 0, 0.6293, 0.25]], "relaxed_in": "r²SCAN", "starting_structure": "a calculated one from the Alexandria database"}, "ground_state": {"method": "r²SCAN", "program": "our DFT code", "energy_above_hull_meV_per_atom": 62, "magnetic_order": "none"}, "notes_on_the_results": {"notes": ["Within 1.5 eV of the Fermi level the density of states, per eV and atom and averaged over about 0.1 eV, is highest (1.25) at +0.90 eV. Within 1.5 eV of the Fermi level it is lowest (0.25) at the lower end of that range."]}, "run_times": {"this_property": ["Our DFT code, r²SCAN single point with density of states, 2 runs (12 atoms, 6×6×6 k-mesh, 10×10×10 k-mesh for the density of states): 83 s to 1.8 min each on 16 vCPUs (AMD EPYC).", "Of these, the runs added for the analysis of the shells (methods run: r²SCAN) used 29 vCPU-minutes.", "Of these, the runs added for the analysis of the Fermi level (methods run: r²SCAN) used 22 vCPU-minutes.", "A calculation may also rest on runs that weren't added for it."]}}